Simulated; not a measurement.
{"formula": "SnSb2Te4", "space_group": "Cmcm", "property": "band gap", "method": {"name": "HSE06, without phonons or spin–orbit coupling, but for the values that name the coupling", "program": "dft", "known_error": "In our tests on 27 semiconductors to which it gave under 1 eV, HSE06 missed the measured gap by 0.2 eV on average."}, "notes": ["HSE06's band edges were sought on its k-mesh, at points where the ground state's bands lie at or near their edges, and where its own levels pointed to a narrower gap. So a place that symmetry doesn't fix is usually taken from those bands, and is only rough.", "The change that spin–orbit coupling makes to the gap is from HSE06 made self-consistent with it.", "In our tests on 16 gaps under 4 eV, HSE06 with the coupling was 0.2 eV narrower than measured on average, and it can be 1 eV narrower in an ionic crystal.", "Coordinates of k are in the reciprocal axes of the conventional cell."], "caution": "Some of these results are doubtful; see the notes after them.", "values": {"band_gap_eV": 0.22, "gap_type": "indirect", "valence_top_at": "near k = (0.22, 0, 0)", "conduction_bottom_at": "zone-boundary point k = (0.5, 0.5, 0)", "least_direct_gap_eV": 0.47, "least_direct_gap_at": "zone-boundary point k = (0.5, 0.5, 0)", "band_gap_with_spin_orbit_eV": 0.0}, "structure": {"cell": {"a": 4.312, "b": 14.291, "c": 14.945}, "sites": [["Sn", "4c", 0, 0.0838, 0.25], ["Sb", "8f", 0, 0.3579, 0.0585], ["Te", "4a", 0, 0, 0], ["Te", "4c", 0, 0.4431, 0.25], ["Te", "8f", 0, 0.2744, 0.6232]], "relaxed_in": "r²SCAN+rVV10", "starting_structure": "a calculated one from the Alexandria database"}, "ground_state": {"method": "r²SCAN+rVV10", "program": "dft", "energy_above_hull_meV_per_atom": 57, "band_gap_eV": 0.0, "band_gap_with_spin_orbit_eV": 0.0, "magnetic_order": "none"}, "notes_on_the_results": {"notes": ["With the coupling, any gap is under 0.05 eV.", "The remaining notes are on the crystal's structure and ground state.", "Another structure of this formula, one from the Materials Project in space group R-3m, lies 56 meV per atom below the crystal.", "The ground state's bands, in r²SCAN+rVV10, touch or overlap only slightly, and that functional can close a real gap."]}, "run_times": {"this_property": ["HSE06 single point with band energies, 2 runs (14 atoms, 40 k-points): 49 s (bands at 5 k-points) and 52 s (bands at 8 k-points) on 32 vCPUs (Intel Xeon).", "HSE06 single point with band energies, 4 runs (14 atoms): from 44 s (12 k-points, bands at 8 k-points) to 65 s (20 k-points, bands at 6 k-points) on 16 vCPUs (Intel Xeon), summing to 3.4 min.", "HSE06+SOC single point with band energies (14 atoms, 20 k-points, bands at 2 k-points): 7.3 min on 16 vCPUs (Intel Xeon).", "Together these used 3.8 vCPU-hours."]}}